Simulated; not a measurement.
{"formula": "BaCuF6", "space_group": "R-3m", "property": "magnetic moments under pressure", "method": {"name": "r²SCAN, from cells of slightly less and more volume with the shape and atoms relaxed, at 0 K", "program": "dft", "known_error": "In our tests of r²SCAN on three strongly magnetic metals, the net moment's fall with pressure was within 12% of the measured one in two of them, but three times too small in YFe₂, and in 29 crystals whose d ln m/d ln V was 1 or more, another meta-GGA found no magnetic order in half, and typically differed by a factor of two in the rest."}, "notes": ["The remaining notes are on the crystal's structure and ground state.", "Without a U, r²SCAN can turn an insulating oxide or halide with moments into a metal.", "r²SCAN can give a metal moments that are too large, or that the real one lacks, and can choose the wrong order."], "caution": "Some of these results are doubtful; see the notes after them.", "structure": {"cell": {"a": 5.159, "c": 14.381}, "sites": [["Ba", "3a", 0, 0, 0], ["Cu", "3b", 0, 0, 0.5], ["F", "18h", 0.1642, 0.8358, 0.426]], "relaxed_in": "r²SCAN", "starting_structure": "a calculated one from the Alexandria database"}, "values": {"log_moment_slope_with_log_volume": 0.02, "hydrostatic_bulk_modulus_GPa": 52.4}, "ground_state": {"method": "r²SCAN", "program": "dft", "energy_above_hull_meV_per_atom": 37, "magnetic_order": "ferromagnetic", "kind_of_order_is_decided_in_this_method": false}, "notes_on_the_results": {"notes": ["With 2% less and more volume (steps of 0.02 in ln V), and the shape and atoms relaxed, in the same magnetic order, the pressure changes by +1.11 and −0.99 GPa, which is a bulk modulus of 52.4 GPa. Each 1% of volume changes a by 0.30% and c by 0.39%.", "The integral of the spin density's size, which is 0.14 μB per atom, changes by −0.05% when squeezed and by +0.05% when stretched, so d ln m/d ln V is 0.02. The net moment doesn't change.", "Its elastic constants didn't settle whether the structure is mechanically stable, and these results are for it with its symmetry kept.", "The remaining notes are on the crystal's structure and ground state.", "Another structure of this formula, one from Alexandria in space group R-3m too but with its atoms arranged differently, lies 26 meV per atom below the crystal.", "The magnetic order is undecided, since the lowest states are too close to rank with confidence.", "The Cu ions lie on a symmetry axis and, by a rough count from the net moment, may have their d level partly filled. Uniform strains that split it led to no clearly lower state, but no run started from a Jahn–Teller distortion that alternates from ion to ion. So r²SCAN could have missed a gap that needs such a distortion, or an order of the orbitals or charges."]}, "run_times": {"this_property": ["r²SCAN relaxation in a fixed cell, 5 runs (8 atoms, 800 k-points, spin-polarised): from 11 s to 25 s (both of those: 3 steps) on 16 vCPUs (AMD EPYC), summing to 71 s."]}}